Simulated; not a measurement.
{"formula": "KZn4SbO7", "space_group": "P6_3mc", "property": "orbital make-up of the electronic states", "method": {"name": "r²SCAN, with Löwdin's projections of the states", "program": "our DFT code", "known_error": "In our tests on 61 crystals, our DFT code and VASP agreed within 0.05 eV on a centre and 1 point on a share nine times in ten, but another choice of orbitals often changes a share by 10 to 60% of itself, and typically moves a centre by 0.1 eV, or by 0.3 for an early metal's d and 0.7 for a metal's p."}, "notes": ["Our DFT code projects the states on free atoms' orbitals, made orthogonal by Löwdin's method, and our own script averages over energy, so counts and shares are approximate.", "A shell's centre is the mean energy of the middle 80% of its filled states, over all its element's atoms, and its marks are the means around their 10% and 90% points. Its count includes its share of the bonds, so a formally empty shell has one too.", "What a shell has below the lowest energy that is counted, as in the 2s bands of N, O and F, is left out, so its count can be short.", "In our tests against measurement (in arXiv:1505.05245 and arXiv:2007.11150), r²SCAN put the d states of Zn and Cd 1.6 to 3.2 eV too high.", "Energies are from the valence-band top, and states are counted down to −12 eV, or −17 for K 3p, Zn 3d and Sb 5s. A shell may have gaps between its marks, so its centre is a mean and needn't be a level. Weight in a distant band can pull a mark far out, and the centre too.", "The shares of the highest filled and the lowest empty state are means over any states that are degenerate with them. Those within 0.3 eV can differ, since a flatter band nearby can outweigh that state.", "These states are calculated without spin–orbit coupling, which would split Sb 5p.", "The remaining notes are on the crystal's structure and ground state.", "The gap of an oxide of Zn, Cd, In or tetravalent Sn in r²SCAN is often half the real one."], "caution": "Some of these results are doubtful; see the notes after them.", "values": {"filled_shells": {"K 3p": {"electrons_per_atom": 6.0, "centre_eV": -11.94, "lower_mark_eV": -12.0, "upper_mark_eV": -11.9}, "Zn 3d": {"electrons_per_atom": 9.9, "centre_eV": -4.38, "lower_mark_eV": -5.6, "upper_mark_eV": -2.0}, "Sb 5s": {"electrons_per_atom": 0.7, "centre_eV": -8.32, "lower_mark_eV": -8.6, "upper_mark_eV": -5.0}, "Sb 5p": {"electrons_per_atom": 1.0, "centre_eV": -4.88, "lower_mark_eV": -6.1, "upper_mark_eV": -2.2}, "O 2p": {"electrons_per_atom": 5.3, "centre_eV": -2.6, "lower_mark_eV": -5.8, "upper_mark_eV": -0.5}}, "shares_within_0.3_eV_of_the_valence_band_top_percent": {"O 2p": 79, "Zn 3d": 19, "the rest": 2}, "shares_within_0.3_eV_of_the_conduction_band_bottom_percent": {"Sb 5s": 14, "O 2p": 11, "Zn 3d": 1, "the rest": 74}, "shares_of_the_highest_filled_state_percent": {"O 2p": 78, "Zn 3d": 20, "the rest": 1}, "shares_of_the_lowest_empty_state_percent": {"Sb 5s": 14, "O 2p": 4, "Zn 3d": 1, "the rest": 81}}, "structure": {"cell": {"a": 6.134, "c": 9.957}, "sites": [["K", "2b", "1/3", "2/3", 0], ["Zn", "2a", 0, 0, 0.0693], ["Zn", "6c", 0.1733, 0.8267, 0.3153], ["Sb", "2b", "1/3", "2/3", 0.6271], ["O", "2a", 0, 0, 0.2643], ["O", "6c", 0.1783, 0.8217, 0.5111], ["O", "6c", 0.4883, 0.5117, 0.7419]], "relaxed_in": "r²SCAN", "starting_structure": "a measured one from the Crystallography Open Database"}, "ground_state": {"method": "r²SCAN", "program": "our DFT code", "energy_above_hull_meV_per_atom": 0, "magnetic_order": "none"}, "notes_on_the_results": {"notes": ["The highest energy at which K 3p holds most of the states is −11.89 eV, and the next band begins 3.10 eV above that.", "The rest of the states lies in shells that aren't named, such as most elements' outer s, or in no orbital, as between the atoms. At the conduction-band bottom it is so large that the named shells are a poor description. Most metals' empty p shells aren't projected on, so their neighbours' counts and shares take in part of that weight."]}, "run_times": {"this_property": ["Our DFT code, r²SCAN single point with density of states (26 atoms, 75 k-points, 726-point k-mesh for the density of states): 52 s on 16 vCPUs (AMD EPYC)."]}}